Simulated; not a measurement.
{"formula": "Tl2MnF5·H2O", "space_group": "Cmcm", "property": "lattice thermal conductivity", "of": {"temperature_K": 300}, "method": {"name": "the phonons' Boltzmann equation with three-phonon, four-phonon and isotope scattering but none by spins, and wave-like tunnelling between branches, on forces from r²SCAN+U+rVV10", "program": "The DFT code, phono3py 4.13 and FourPhonon 1.3, with our own scripts for the force constants", "known_error": "In our tests near 300 K, some in PBEsol, crystals that were too anharmonic for this method or had imaginary modes came out at 0.3 to 4 times the measured value."}, "notes": ["The crystal is taken as perfectly ordered, and any mixing of its elements on one kind of site, as in a solid solution, would usually lower the conductivity, and greatly if their masses differ widely.", "The forces are those of the antiferromagnetic state that was calculated, at 0 K. Heat that the spins carry is left out, and so is their scattering of phonons. That scattering would lower the lattice's part, above all where the spins are disordered. In our test at 300 K, MnF₂, MnO and MnTe, and NiO and Fe₂O₃ with a U, came out at 0.7 to 1.4 times their measured conductivities, but Cr₂O₃ at 3.4 times.", "Wavevectors q are in the reciprocal axes of the conventional cell.", "The vibrations are calculated without spin–orbit coupling, which can shift them with such heavy atoms.", "The remaining notes are on the crystal's structure and ground state.", "In our tests on five chlorides and bromides, the gap in r²SCAN with a U was up to 1.5 eV too narrow. We have tested no fluoride, whose gap may be several eV too narrow.", "r²SCAN+U+rVV10 can choose the wrong magnetic order, or give one to a crystal that really has none."], "caution": "Some of these results are doubtful; see the notes after them.", "values": {"conductivity_W_per_m_K": null}, "structure": {"cell": {"a": 9.336, "b": 7.719, "c": 8.394}, "sites": [["Tl", "8g", 0.2112, 0.293, 0.25], ["Mn", "4a", 0, 0, 0], ["O", "4c", 0, 0.5426, 0.25], ["H", "8f", 0, 0.3816, 0.6565], ["F", "4c", 0, -0.0048, 0.25], ["F", "8e", 0.1988, 0, 0], ["F", "8f", 0, 0.243, 0.005]], "relaxed_in": "r²SCAN+U+rVV10 (U = 1.7 eV on Mn)", "starting_structure": "a calculated one from the Materials Project"}, "ground_state": {"method": "r²SCAN+U+rVV10", "program": "dft", "energy_above_hull_meV_per_atom": 0, "magnetic_order": "antiferromagnetic"}, "notes_on_the_results": {"notes": ["The conductivity isn't settled, since the calculation gives its phonons a mean width of 10.2% of their frequencies, which is too wide for the method, whose limit is 8%. That width may be the method's error, since the crystal has stiff bonds, with phonons up to 3526 cm⁻¹, and where such bonds swing, as in a molecular ion, this method can overstate four-phonon scattering. Without four-phonon scattering, whose calculated rates are unsure once they are so high, the mean width would be 5.3%. The fitted force constants give no imaginary phonon.", "The solution itself came to 0.91 W/(m K), as a mean over directions. That and the figures below may be far off, and count as no values. In our tests, crystals that were too anharmonic mostly came out at 0.4 to 0.9 times their measured conductivities, but CuI at 4 times. The force constants were fitted to the forces in 64 randomly displaced supercells, with Born charges found by perturbation theory with PBEsol+U, on the crystal as relaxed in that, with a U of 3.9 eV on Mn.", "By direction, the solution came to 0.61 W/(m K) along a, 0.78 along b and 1.34 along c.", "The heat capacity is 2.33 MJ/(m³ K). In displacements as large as classical thermal motion's, the cubic forces are 24% of the harmonic ones. The strongest bonds set that figure, which says little of a loosely held atom. Over all the modes, most of which carry little heat, the phonons' widths are on average 10.2% of their frequencies, and would be 5.3% without four-phonon scattering. Four-phonon collisions make 22% of the scattering of those that carry the heat.", "Half of the heat is carried by phonons below 31 cm⁻¹, and nine tenths below 272, in a spectrum that reaches 3526 and whose widest gap runs from 1635 to 3443. Half is carried by free paths of over 3.4 nm, in modes that hold 2.2% of the heat capacity. Half is carried by phonons that are faster than 1.3 km/s, and half by those that live longer than 3.5 ps. These medians follow whichever modes still carry the heat, so more scattering can raise them. Those figures are of the mean over directions. In the worst one, half of the heat is carried by modes that hold 0.72% of the heat capacity, and the carriers' velocities have a median component that way of 1.0 km/s, and their lifetimes a median of 4.1 ps. In the best, those are 3.2%, 1.3 km/s and 0.57 ps.", "By frequency, in steps of 50 cm⁻¹ from zero, the shares of the heat are 61, 9, 10, 4, 5, 5 and 5%, with 3% above 350. By branch, counted from the lowest at each wavevector, the first 6 carry 21, 14, 10, 11, 1 and 2%, and the other 60 together 41%.", "These are the 8 modes with the largest shares of the heat on this mesh of 250 wavevectors, each with its number of equivalent wavevectors, its frequency, speed and lifetime, and their joint share: branch 4 at q = (0, 0, 1/5), ×2, 28 cm⁻¹, 2.8 km/s, 12 ps, 3.7%; branch 3 at q = (0, 1/5, 0), ×2, 21 cm⁻¹, 2.4 km/s, 13 ps, 3.3%; branch 1 at q = (1/5, 0, 0), ×2, 10 cm⁻¹, 1.4 km/s, 40 ps, 2.8%; branch 1 at q = (1/5, 1/5, 1/5), ×8, 15 cm⁻¹, 1.1 km/s, 16 ps, 2.5%; branch 4 at q = (1/5, 0, 1/5), ×4, 30 cm⁻¹, 2.1 km/s, 8.2 ps, 2.4%; branch 3 at q = (1/5, 0, 0), ×2, 17 cm⁻¹, 2.2 km/s, 13 ps, 2.2%; branch 1 at q = (0, 1/5, 1/5), ×4, 16 cm⁻¹, 1.3 km/s, 16 ps, 1.8%; branch 1 at q = (1/5, 0, 1/5), ×4, 16 cm⁻¹, 1.5 km/s, 11 ps, 1.6%. The modes nearest Γ also stand for the longer waves that the mesh misses, so their shares, and those of the lowest frequencies, depend on the mesh. The four-phonon rates are sampled at random, so the lifetime and share of a mode that is scattered mostly that way can be far off.", "It would be 20% higher without four-phonon scattering, the same with one isotope of each element, and the same by relaxation times, which treat every collision as resisting the flow. Tunnelling between modes gives 45% of it, or 0.41 W/(m K), which is left out of the shares of the heat above. Our own correction for the longest sound waves, which phono3py's mesh samples poorly, gives 7% of the conductivity. In grains of 100 nm, whose walls scatter every phonon, it is 0.86 W/(m K), or 95% as much. That includes 0.41 W/(m K) of tunnelling, which was calculated again with the walls' scattering added to the modes' widths. Of the heat in those grains, tunnelling aside, half is carried below 35 cm⁻¹ and nine tenths below 281, and the lowest three branches carry 42%. With tunnelling, the conductivity within such a grain is 0.56 W/(m K) along a, 0.74 along b and 1.29 along c. Tunnelling isn't calculated again for the mean values without four-phonon scattering and with one isotope of each element, but is held at 0.41 W/(m K).", "By the fitted force constants, the lowest optical mode at Γ is 16 cm⁻¹, with 77% of its kinetic energy on Tl and 13% on F; and the lowest mode of the waves that double the cell, at q = (0, 0, 1/2), is 17 cm⁻¹, moving the atoms mostly along a, with 83% of its kinetic energy on Tl. Under 40 cm⁻¹ the fit can be off by tens of cm⁻¹, and can hide a weak instability. A mode can be low because its atoms are heavy, so these shares needn't show which atom is held most loosely.", "At 300 K its phonons are strongly damped. Heat then also shifts their frequencies, which is left out, and can change the value by a third or more. The widths and the four-phonon share may be too high, and the conductivity too low, since the crystal has stiff bonds, with phonons up to 3526 cm⁻¹, and where such bonds swing, as in a molecular ion, this method can overstate four-phonon scattering. Hydrogen's zero-point motion is large, and its effect on the force constants is left out. In our test, r²SCAN gave LiH 1.5 times its measured conductivity, and NaH 3 times a pressed pellet's.", "A separate calculation of its harmonic spectrum, by frozen waves, found no imaginary mode at its own wavevectors."]}, "run_times": {"this_property": ["Drawing of randomly displaced supercells: 3 s on 4 vCPUs (AMD EPYC).", "r²SCAN+U+rVV10 single point, 68 runs (spin-polarised): from 15 s (88 atoms, 2 k-points) to 64 s (110 atoms, 4 k-points) on 16 vCPUs, summing to 33 min.", "PBEsol+U single point, 4 runs (22 atoms, spin-polarised): from 9 s (16 k-points, light settings) to 17 s (32 k-points) on 4 vCPUs (AMD EPYC), summing to 51 s.", "PBEsol+U search for the lowest filling of the orbitals, 2 runs (22 atoms, 8 k-points, spin-polarised, light settings): 8 to 9 s each on 4 vCPUs (AMD EPYC).", "PBEsol+U relaxation, 2 runs (22 atoms, spin-polarised): 22 s (128 k-points, 2 steps) and 27 s (32 k-points, 11 steps) on 16 vCPUs (AMD EPYC).", "PBEsol+U single point with band energies, 2 runs (22 atoms, 128 k-points, spin-polarised): 17 s (bands at 5 k-points) and 21 s (bands at 75 k-points) on 16 vCPUs (AMD EPYC).", "PBEsol+U DFPT permittivity and Born charges with their ground state (22 atoms, 60 k-points, further k-points of its own for the field's response, spin-polarised): 56 s on 16 vCPUs (AMD EPYC).", "phono3py and FourPhonon, phonon Boltzmann transport with three-phonon scattering and randomly sampled four-phonon processes, after a fit of force constants to given forces (22 atoms, 250 three-phonon q-points): 5.0 min on 16 vCPUs (AMD EPYC).", "Together these used 11 vCPU-hours."]}}